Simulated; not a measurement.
{"formula": "Sr2SeS", "space_group": "P4/mmm", "property": "Seebeck coefficient against doping and temperature", "of": {"carriers": "electrons"}, "method": {"name": "Boltzmann equation at a constant relaxation time, on r²SCAN's bands with spin–orbit coupling and without rVV10", "program": "The DFT code and BoltzTraP2 26.3.1", "known_error": "In our only tests with gaps over 1 eV in r²SCAN, on three oxides and TiCoSb, whose gaps reach 2.2 eV, it fell short of all 14 measured coefficients, typically by a third."}, "notes": ["BoltzTraP2 interpolated the bands from 162 k-points that symmetry leaves distinct, and misses further points near the edges by about 1 meV.", "Each mass is that of one parabolic band with as many electrons and the same conductivity or Seebeck coefficient.", "The values without an axis are for grains of all orientations side by side.", "While one sign of carrier conducts, the coefficient depends on how the relaxation time changes with energy, and not on its length. The second set of values has scattering in proportion to the density of states, which in doped crystals missed measurements by more, nearly always falling short, and sometimes had the wrong sign.", "The highest power factor is sought among the dopings of 10¹⁷ to 10²¹ per cm³ that give the coefficient the carriers' own sign, and leave the Fermi level within 0.5 eV of the gap.", "Doping only moves the Fermi level in the static crystal's bands, which is crude at 10²¹ per cm³. Phonon drag and polarons are left out, and whether the crystal can be so doped or so heated isn't calculated.", "The remaining notes are on the crystal's structure and ground state.", "The gap in r²SCAN+rVV10 is typically 20 to 30% too narrow, by our tests."], "caution": "The crystal's structure or ground state is in some doubt; see the notes after the results.", "structure": {"cell": {"a": 4.337, "c": 6.133}, "sites": [["Sr", "1a", 0, 0, 0], ["Sr", "1d", 0.5, 0.5, 0.5], ["Se", "1b", 0, 0, 0.5], ["S", "1c", 0.5, 0.5, 0]], "relaxed_in": "r²SCAN+rVV10", "starting_structure": "a calculated one from the Open Quantum Materials Database"}, "values": {"net_doping_per_cm3": [1e+18, 1e+19, 1e+20, 1e+21], "seebeck_coefficient_microvolt_per_K": {"300 K": [-493, -298, -123, -30], "600 K": [-584, -386, -197, -60], "900 K": [-637, -439, -246, -88]}, "seebeck_coefficient_with_scattering_by_density_of_states_microvolt_per_K": {"300 K": [-436, -246, -89, -17], "600 K": [-534, -337, -155, -36], "900 K": [-588, -390, -200, -56]}, "seebeck_coefficient_by_axis_microvolt_per_K": {"a": {"300 K": [-490, -295, -122, -30], "600 K": [-582, -385, -196, -60], "900 K": [-636, -438, -245, -88]}, "c": {"300 K": [-500, -303, -125, -31], "600 K": [-586, -389, -199, -61], "900 K": [-639, -441, -247, -88]}}, "conductivity_over_relaxation_time_1e18_per_ohm_m_s": {"300 K": [0.069, 0.68, 6.8, 62], "600 K": [0.067, 0.67, 6.6, 62], "900 K": [0.066, 0.66, 6.5, 61]}, "conductivity_over_relaxation_time_by_axis_1e18_per_ohm_m_s": {"a": {"300 K": [0.071, 0.7, 6.9, 62], "600 K": [0.068, 0.68, 6.7, 62], "900 K": [0.066, 0.66, 6.6, 61]}, "c": {"300 K": [0.064, 0.65, 6.6, 63], "600 K": [0.065, 0.65, 6.5, 62], "900 K": [0.064, 0.64, 6.4, 61]}}, "fermi_level_above_the_conduction_band_bottom_eV": {"300 K": [-0.08, -0.02, 0.07, 0.35], "600 K": [-0.22, -0.09, 0.05, 0.35], "900 K": [-0.38, -0.19, 0.0, 0.33]}, "conductivity_mass_in_electron_masses": {"300 K": [0.41, 0.41, 0.42, 0.45], "600 K": [0.42, 0.42, 0.42, 0.45], "900 K": [0.43, 0.43, 0.43, 0.46]}, "seebeck_mass_in_electron_masses": {"300 K": [1.0, 1.0, 1.0, 1.0], "600 K": [1.0, 1.0, 1.0, 1.0], "900 K": [1.0, 1.0, 1.0, 1.0]}, "highest_power_factor_over_relaxation_time_1e10_W_per_m_K2_s": {"300 K": 10, "600 K": 29, "900 K": 52}, "doping_at_that_power_factor_per_cm3": {"300 K": 9e+19, "600 K": 2e+20, "900 K": 4e+20}, "seebeck_coefficient_at_that_power_factor_microvolt_per_K": {"300 K": -133, "600 K": -134, "900 K": -135}, "gap_of_these_bands_eV": 2.65}, "ground_state": {"method": "r²SCAN+rVV10", "program": "dft", "energy_above_hull_meV_per_atom": 14, "magnetic_order": "none"}, "notes_on_the_results": {"notes": ["The bands have a gap of 2.65 eV, against a gap of 2.75 eV without spin–orbit coupling.", "Within 0.3 eV of their bottom, the conduction bands have minima at Γ (one valley) and at M (one valley, shared by 2 bands, 0.01 eV higher). Valleys with a barrier of under 15 meV between them count as one.", "The remaining notes are on the crystal's structure and ground state.", "Another structure of this formula, one from the Materials Project in space group R-3m, lies 8 meV per atom below the crystal."]}, "run_times": {"this_property": ["r²SCAN single point, 2 runs (4 atoms): 5 s (72 k-points) and 8 s (360 k-points) on 4 vCPUs (AMD EPYC).", "r²SCAN single point with band energies, 2 runs (4 atoms, 72 k-points): 4 s (bands at 13 k-points) and 8 s (bands at 78 k-points) on 4 vCPUs (AMD EPYC).", "r²SCAN+SOC single point with band energies, 2 runs (4 atoms, 72 k-points): 18 s (bands at 48 k-points) and 26 s (bands at 64 k-points) on 4 vCPUs (Intel Xeon).", "r²SCAN+SOC single point with band energies (4 atoms, 72 k-points, bands at 82 k-points): 8 s on 16 vCPUs (Intel Xeon).", "BoltzTraP2, band interpolation and Boltzmann transport (4 atoms, 7 bands, 162 irreducible k-points): 9 s on 4 vCPUs (AMD EPYC).", "BoltzTraP2, band interpolation and search for valleys (4 atoms, 7 bands, 162 irreducible k-points): 5 s on 4 vCPUs (AMD EPYC).", "Together these used 7.7 vCPU-minutes."]}}